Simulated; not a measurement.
{"formula": "Ti2IrCu", "space_group": "Fm-3m", "property": "Bader charges", "method": {"name": "r²SCAN, with Bader's analysis of the density", "program": "our DFT code", "known_error": "In our tests on over 100 crystals, our DFT code's and VASP's mean charges of an element differed by 0.01 e in the median, and by about 0.3 e at most, in perchlorates, where our DFT code's match a calculation with all the electrons."}, "notes": ["A Bader charge is not an oxidation state: in a salt it's usually smaller, and in an alloy it also counts how the atoms share the space.", "Our own script averages the atoms' charges, and gives any maximum of the density on a bond between two like atoms of a non-metal or metalloid to those atoms.", "Electrons between the atoms, as in an electride, count as an atom's unless the density has a maximum there.", "The values leave out spin–orbit coupling."], "values": {"mean_charges_e": {"Ti": 1.46, "Ir": -2.32, "Cu": -0.6}, "mean_basin_volumes_Å3": {"Ti": 9.6, "Ir": 24.7, "Cu": 14.4}}, "structure": {"cell": {"a": 6.158}, "sites": [["Ti", "8c", 0.25, 0.25, 0.25], ["Ir", "4a", 0, 0, 0], ["Cu", "4b", 0.5, 0.5, 0.5]], "relaxed_in": "r²SCAN", "starting_structure": "a calculated one from the Materials Project"}, "ground_state": {"method": "r²SCAN", "program": "our DFT code", "energy_above_hull_meV_per_atom": 39, "magnetic_order": "none"}, "run_times": {"this_property": ["Our DFT code, r²SCAN single point with Bader charges (4 atoms, 15×15×15 k-mesh): 10 s on 4 vCPUs (AMD EPYC)."]}}